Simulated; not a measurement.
{"material": "amorphous Al₀.₅Sn₀.₅O₁.₅N₀.₁₇ on 4H-SiC", "family": "amorphous insulators on GaN and silicon carbide", "design": {"channel": "4H-SiC", "host": "Sn", "guest": "Al", "share": 0.5, "nitrogen": 0.1}, "what": "one periodic stack of amorphous Al₀.₅Sn₀.₅O₁.₅N₀.₁₇ and 4H-SiC(0001), with two interfaces", "formula": "Al20Sn20C120H24N8O70Si120", "method": "Quenched from the melt with the learned potential PET-MAD, and partly relaxed in r²SCAN with the channel's inner planes held. The barriers use this stack's line-up, HSE06 edges for the channel, and dielectric-dependent PBE0 edges for the vibrating glass. The channel is two mirrored halves, whose backs are capped with hydrogen and face each other across a gap.", "check_against_measurements": {"summary": "Barriers for holes were compared with 18 photoemission values from three groups, mostly of simple oxides on GaN. A change of insulator within one group's values was 0.63 eV off, against 1.03 eV for predicting no change, but among the metal oxides alone it was hardly better than predicting no change. Barriers for electrons failed the same check (1.6 eV off, no better than no change), and oxynitrides, the interface's own dipole and the other properties are unchecked.", "properties": {"barrier for holes": {"bar": "missed, with an error in a change of 0.63 eV, where 0.5 was allowed and predicting no change gives 1.03", "least_change_taken_as_resolved": "0.65 eV"}}, "failed": {"barrier for electrons": "an error in a change of 1.63 eV, against a bar of 0.50 and 1.60 for predicting no change"}}, "caveats": ["By our own rule, a cell is partly crystallised if its cations' strongest Bragg peak is over half a perfect crystal's. Glassy ones have 0.15 to 0.4 of it, and some lie between.", "The hybrid's gaps of these glasses can miss those of real films by about 2 eV either way. Silica's is 9.9 eV against a measured 8.9 (Afanas'ev and Stesmans, 2000), and MgO's barriers on GaN are 2.3 eV for holes and 0.1 for electrons, against a measured 1.2 and 2.8 (Supardan and colleagues, 2019)."], "caution": "Some of these results are doubtful; see the notes after them.", "against_photoemission": "This very pair wasn't compared. In the check's Al₂O₃ on 4H-SiC, the insulator's conduction edge over the channel's valence edge is 0.82 eV below one group's measured value, and the barrier for holes is 0.71 eV above one group's measured value. In the check's Al₂Hf₂O₇ on 4H-SiC, the insulator's conduction edge over the channel's valence edge is 0.24 eV below one group's measured value, and the barrier for holes is 1.01 eV above one group's measured value. Nitrogen moves the valence edge, and this design may miss by another amount.", "quench_ps": 14.1, "partly_crystallised": false, "strongest_bragg_peak_of_the_cations": 0.22, "barriers_ev": {"electrons": -1.432, "holes": 2.069}, "r2scan_gap_at_one_k_point_ev": 0.982, "largest_force_left_ev_angstrom": 0.054, "structure_from_learned_potential": {"lattice_angstrom": [[9.228, 5.328, 0.0], [-9.228, 5.328, 0.0], [0.0, 0.0, 45.208]], "sites_fractional": [["Si", 0.0023, 0.5035, 0.6071], ["Si", 0.1649, 0.8356, 0.6042], ["Si", 0.9999, 0.0011, 0.6078], ["Si", 0.1707, 0.339, 0.6057], ["Si", 0.3324, 0.6747, 0.6076], ["Si", 0.3361, 0.1723, 0.6073], ["Si", 0.5, 0.505, 0.6075], ["Si", 0.6744, 0.8422, 0.6082], ["Si", 0.5024, 0.0061, 0.6058], ["Si", 0.666, 0.3363, 0.6049], ["Si", 0.8352, 0.67, 0.6051], ["Si", 0.8356, 0.1716, 0.6055], ["C", 0.166, 0.6688, 0.5916], ["C", 0.3348, 0.0053, 0.5925], ["C", 0.1678, 0.1684, 0.5936], ["C", 0.3355, 0.5074, 0.5925], ["C", 0.5037, 0.8385, 0.5934], ["C", 0.5004, 0.3375, 0.5922], ["C", 0.6677, 0.671, 0.5933], ["C", 0.8376, 0.0051, 0.5924], ["C", 0.6679, 0.1711, 0.5917], ["C", 0.8345, 0.5016, 0.5925], ["C", 0.999, 0.8376, 0.5914], ["C", 0.003, 0.338, 0.5923], ["Si", 0.1666, 0.6663, 0.5505], ["Si", 0.3338, 0.0013, 0.5507], ["Si", 0.1666, 0.1665, 0.5511], ["Si", 0.3339, 0.5018, 0.551], ["Si", 0.5007, 0.8338, 0.5513], ["Si", 0.4997, 0.334, 0.5506], ["Si", 0.6663, 0.6675, 0.5512], ["Si", 0.834, 0.0004, 0.5508], ["Si", 0.6667, 0.1671, 0.5502], ["Si", 0.8337, 0.5001, 0.5505], ["Si", 0.9994, 0.8343, 0.5502], ["Si", 0.0008, 0.3345, 0.5507], ["C", 0.1667, 0.5, 0.5367], ["C", 0.3333, 0.8333, 0.5367], ["C", 0.1667, 1.0, 0.5367], ["C", 0.3333, 0.3333, 0.5367], ["C", 0.5, 0.6667, 0.5367], ["C", 0.5, 0.1667, 0.5367], ["C", 0.6667, 0.5, 0.5367], ["C", 0.8333, 0.8333, 0.5367], ["C", 0.6667, 1.0, 0.5367], ["C", 0.8333, 0.3333, 0.5367], ["C", 0.0, 0.6667, 0.5367], ["C", 0.0, 0.1667, 0.5367], ["Si", 0.1667, 0.5, 0.4948], ["Si", 0.3333, 0.8333, 0.4948], ["Si", 0.1667, 1.0, 0.4948], ["Si", 0.3333, 0.3333, 0.4948], ["Si", 0.5, 0.6667, 0.4948], ["Si", 0.5, 0.1667, 0.4948], ["Si", 0.6667, 0.5, 0.4948], ["Si", 0.8333, 0.8333, 0.4948], ["Si", 0.6667, 1.0, 0.4948], ["Si", 0.8333, 0.3333, 0.4948], ["Si", 0.0, 0.6667, 0.4948], ["Si", 0.0, 0.1667, 0.4948], ["C", 0.1667, 0.6667, 0.4808], ["C", 0.3333, 0.0, 0.4808], ["C", 0.1667, 0.1667, 0.4808], ["C", 0.3333, 0.5, 0.4808], ["C", 0.5, 0.8333, 0.4808], ["C", 0.5, 0.3333, 0.4808], ["C", 0.6667, 0.6667, 0.4808], ["C", 0.8333, 0.0, 0.4808], ["C", 0.6667, 0.1667, 0.4808], ["C", 0.8333, 0.5, 0.4808], ["C", 0.0, 0.8333, 0.4808], ["C", 0.0, 0.3333, 0.4808], ["Si", 0.1667, 0.6667, 0.4391], ["Si", 0.3333, 0.0, 0.4391], ["Si", 0.1667, 0.1667, 0.4391], ["Si", 0.3333, 0.5, 0.4391], ["Si", 0.5, 0.8333, 0.4391], ["Si", 0.5, 0.3333, 0.4391], ["Si", 0.6667, 0.6667, 0.4391], ["Si", 0.8333, 0.0, 0.4391], ["Si", 0.6667, 0.1667, 0.4391], ["Si", 0.8333, 0.5, 0.4391], ["Si", 0.0, 0.8333, 0.4391], ["Si", 0.0, 0.3333, 0.4391], ["C", 1.0, 0.5, 0.4253], ["C", 0.1667, 0.8333, 0.4253], ["C", 0.0, 0.0, 0.4253], ["C", 0.1667, 0.3333, 0.4253], ["C", 0.3333, 0.6667, 0.4253], ["C", 0.3333, 0.1667, 0.4253], ["C", 0.5, 0.5, 0.4253], ["C", 0.6667, 0.8333, 0.4253], ["C", 0.5, 1.0, 0.4253], ["C", 0.6667, 0.3333, 0.4253], ["C", 0.8333, 0.6667, 0.4253], ["C", 0.8333, 0.1667, 0.4253], ["Si", 1.0, 0.5, 0.3834], ["Si", 0.1667, 0.8333, 0.3834], ["Si", 0.0, 0.0, 0.3834], ["Si", 0.1667, 0.3333, 0.3834], ["Si", 0.3333, 0.6667, 0.3834], ["Si", 0.3333, 0.1667, 0.3834], ["Si", 0.5, 0.5, 0.3834], ["Si", 0.6667, 0.8333, 0.3834], ["Si", 0.5, 1.0, 0.3834], ["Si", 0.6667, 0.3333, 0.3834], ["Si", 0.8333, 0.6667, 0.3834], ["Si", 0.8333, 0.1667, 0.3834], ["C", 0.1667, 0.6667, 0.3695], ["C", 0.3333, 0.0, 0.3695], ["C", 0.1667, 0.1667, 0.3695], ["C", 0.3333, 0.5, 0.3695], ["C", 0.5, 0.8333, 0.3695], ["C", 0.5, 0.3333, 0.3695], ["C", 0.6667, 0.6667, 0.3695], ["C", 0.8333, 0.0, 0.3695], ["C", 0.6667, 0.1667, 0.3695], ["C", 0.8333, 0.5, 0.3695], ["C", 0.0, 0.8333, 0.3695], ["C", 0.0, 0.3333, 0.3695], ["H", 0.1667, 0.6667, 0.3458], ["H", 0.3333, 0.0, 0.3458], ["H", 0.1667, 0.1667, 0.3458], ["H", 0.3333, 0.5, 0.3458], ["H", 0.5, 0.8333, 0.3458], ["H", 0.5, 0.3333, 0.3458], ["H", 0.6667, 0.6667, 0.3458], ["H", 0.8333, 0.0, 0.3458], ["H", 0.6667, 0.1667, 0.3458], ["H", 0.8333, 0.5, 0.3458], ["H", 0.0, 0.8333, 0.3458], ["H", 0.0, 0.3333, 0.3458], ["Si", 0.0012, 0.5028, 0.0015], ["Si", 0.1667, 0.8355, 0.0008], ["Si", 0.001, 0.003, 0.9991], ["Si", 0.1641, 0.3325, 0.9979], ["Si", 0.3278, 0.6693, 0.9962], ["Si", 0.3306, 0.1661, 0.0005], ["Si", 0.4987, 0.4988, 0.9987], ["Si", 0.6715, 0.8318, 0.9979], ["Si", 0.5, 0.9989, 0.9993], ["Si", 0.6619, 0.3286, 0.0007], ["Si", 0.8308, 0.6636, 0.0015], ["Si", 0.8341, 0.1644, 0.001], ["C", 0.1658, 0.6686, 0.0144], ["C", 0.334, 0.0006, 0.0143], ["C", 0.1651, 0.1677, 0.0136], ["C", 0.3308, 0.5014, 0.0114], ["C", 0.5006, 0.8313, 0.0116], ["C", 0.4981, 0.3323, 0.0142], ["C", 0.6648, 0.6645, 0.0142], ["C", 0.8346, 0.9996, 0.014], ["C", 0.6667, 0.165, 0.0141], ["C", 0.8308, 0.4967, 0.0144], ["C", 0.9982, 0.8347, 0.0136], ["C", 0.0, 0.3344, 0.014], ["Si", 0.1672, 0.6671, 0.0557], ["Si", 0.3337, 0.0002, 0.0556], ["Si", 0.1661, 0.167, 0.0553], ["Si", 0.3328, 0.5007, 0.0542], ["Si", 0.5, 0.8323, 0.0543], ["Si", 0.4997, 0.3333, 0.0556], ["Si", 0.6658, 0.6664, 0.0555], ["Si", 0.8335, 0.9996, 0.0555], ["Si", 0.6665, 0.1661, 0.0557], ["Si", 0.8326, 0.4992, 0.056], ["Si", 0.9996, 0.8341, 0.0555], ["Si", 0.0005, 0.3336, 0.0556], ["C", 0.1667, 0.5, 0.0695], ["C", 0.3333, 0.8333, 0.0695], ["C", 0.1667, 1.0, 0.0695], ["C", 0.3333, 0.3333, 0.0695], ["C", 0.5, 0.6667, 0.0695], ["C", 0.5, 0.1667, 0.0695], ["C", 0.6667, 0.5, 0.0695], ["C", 0.8333, 0.8333, 0.0695], ["C", 0.6667, 1.0, 0.0695], ["C", 0.8333, 0.3333, 0.0695], ["C", 0.0, 0.6667, 0.0695], ["C", 0.0, 0.1667, 0.0695], ["Si", 0.1667, 0.5, 0.1114], ["Si", 0.3333, 0.8333, 0.1114], ["Si", 0.1667, 1.0, 0.1114], ["Si", 0.3333, 0.3333, 0.1114], ["Si", 0.5, 0.6667, 0.1114], ["Si", 0.5, 0.1667, 0.1114], ["Si", 0.6667, 0.5, 0.1114], ["Si", 0.8333, 0.8333, 0.1114], ["Si", 0.6667, 1.0, 0.1114], ["Si", 0.8333, 0.3333, 0.1114], ["Si", 0.0, 0.6667, 0.1114], ["Si", 0.0, 0.1667, 0.1114], ["C", 0.1667, 0.6667, 0.1253], ["C", 0.3333, 0.0, 0.1253], ["C", 0.1667, 0.1667, 0.1253], ["C", 0.3333, 0.5, 0.1253], ["C", 0.5, 0.8333, 0.1253], ["C", 0.5, 0.3333, 0.1253], ["C", 0.6667, 0.6667, 0.1253], ["C", 0.8333, 0.0, 0.1253], ["C", 0.6667, 0.1667, 0.1253], ["C", 0.8333, 0.5, 0.1253], ["C", 0.0, 0.8333, 0.1253], ["C", 0.0, 0.3333, 0.1253], ["Si", 0.1667, 0.6667, 0.1671], ["Si", 0.3333, 0.0, 0.1671], ["Si", 0.1667, 0.1667, 0.1671], ["Si", 0.3333, 0.5, 0.1671], ["Si", 0.5, 0.8333, 0.1671], ["Si", 0.5, 0.3333, 0.1671], ["Si", 0.6667, 0.6667, 0.1671], ["Si", 0.8333, 0.0, 0.1671], ["Si", 0.6667, 0.1667, 0.1671], ["Si", 0.8333, 0.5, 0.1671], ["Si", 0.0, 0.8333, 0.1671], ["Si", 0.0, 0.3333, 0.1671], ["C", 1.0, 0.5, 0.1809], ["C", 0.1667, 0.8333, 0.1809], ["C", 0.0, 0.0, 0.1809], ["C", 0.1667, 0.3333, 0.1809], ["C", 0.3333, 0.6667, 0.1809], ["C", 0.3333, 0.1667, 0.1809], ["C", 0.5, 0.5, 0.1809], ["C", 0.6667, 0.8333, 0.1809], ["C", 0.5, 1.0, 0.1809], ["C", 0.6667, 0.3333, 0.1809], ["C", 0.8333, 0.6667, 0.1809], ["C", 0.8333, 0.1667, 0.1809], ["Si", 1.0, 0.5, 0.2228], ["Si", 0.1667, 0.8333, 0.2228], ["Si", 0.0, 0.0, 0.2228], ["Si", 0.1667, 0.3333, 0.2228], ["Si", 0.3333, 0.6667, 0.2228], ["Si", 0.3333, 0.1667, 0.2228], ["Si", 0.5, 0.5, 0.2228], ["Si", 0.6667, 0.8333, 0.2228], ["Si", 0.5, 1.0, 0.2228], ["Si", 0.6667, 0.3333, 0.2228], ["Si", 0.8333, 0.6667, 0.2228], ["Si", 0.8333, 0.1667, 0.2228], ["C", 0.1667, 0.6667, 0.2367], ["C", 0.3333, 0.0, 0.2367], ["C", 0.1667, 0.1667, 0.2367], ["C", 0.3333, 0.5, 0.2367], ["C", 0.5, 0.8333, 0.2367], ["C", 0.5, 0.3333, 0.2367], ["C", 0.6667, 0.6667, 0.2367], ["C", 0.8333, 0.0, 0.2367], ["C", 0.6667, 0.1667, 0.2367], ["C", 0.8333, 0.5, 0.2367], ["C", 0.0, 0.8333, 0.2367], ["C", 0.0, 0.3333, 0.2367], ["H", 0.1667, 0.6667, 0.2604], ["H", 0.3333, 0.0, 0.2604], ["H", 0.1667, 0.1667, 0.2604], ["H", 0.3333, 0.5, 0.2604], ["H", 0.5, 0.8333, 0.2604], ["H", 0.5, 0.3333, 0.2604], ["H", 0.6667, 0.6667, 0.2604], ["H", 0.8333, 0.0, 0.2604], ["H", 0.6667, 0.1667, 0.2604], ["H", 0.8333, 0.5, 0.2604], ["H", 0.0, 0.8333, 0.2604], ["H", 0.0, 0.3333, 0.2604], ["O", 0.6442, 0.0048, 0.6929], ["O", 0.9501, 0.3511, 0.844], ["Al", 0.566, 0.3022, 0.8741], ["O", 0.0197, 0.6498, 0.8568], ["Sn", 0.8529, 0.8194, 0.9377], ["O", 0.0925, 0.8806, 0.7505], ["O", 0.8283, 0.7681, 0.8614], ["Al", 0.4894, 0.9413, 0.7213], ["O", 0.6623, 0.3358, 0.6423], ["O", 0.3631, 0.094, 0.7442], ["Sn", 0.0448, 0.1839, 0.9295], ["N", 0.3278, 0.3873, 0.7523], ["O", 0.6055, 0.0553, 0.7501], ["O", 0.1581, 0.5121, 0.7467], ["Sn", 0.8391, 0.3301, 0.9433], ["O", 0.6583, 0.9469, 0.8601], ["O", 0.3523, 0.9849, 0.797], ["O", 0.6547, 0.3507, 0.7539], ["N", 0.1969, 0.243, 0.8961], ["Al", 0.2133, 0.8536, 0.773], ["Al", 0.4419, 0.1557, 0.8164], ["O", 0.501, 0.0055, 0.9634], ["O", 0.8848, 0.3973, 0.7752], ["Sn", 0.1477, 0.6966, 0.9365], ["Sn", 0.7611, 0.1615, 0.8412], ["O", 0.1478, 0.5922, 0.6932], ["Al", 0.0774, 0.5025, 0.7809], ["O", 0.701, 0.6581, 0.9135], ["O", 0.14, 0.1045, 0.7174], ["Sn", 0.8314, 0.4741, 0.6697], ["O", 0.7998, 0.0626, 0.8046], ["O", 0.1643, 0.8426, 0.965], ["O", 0.0966, 0.3592, 0.7965], ["O", 0.9324, 0.2789, 0.911], ["Al", 0.127, 0.4353, 0.6692], ["O", 0.0003, 0.5081, 0.9645], ["O", 0.4384, 0.291, 0.796], ["Al", 0.2242, 0.9832, 0.7186], ["O", 0.8275, 0.4697, 0.914], ["N", 0.6293, 0.1907, 0.8095], ["Sn", 0.8413, 0.0575, 0.6729], ["O", 0.0802, 0.1103, 0.7845], ["O", 0.7005, 0.8339, 0.963], ["O", 0.8693, 0.9187, 0.7012], ["Al", 0.3083, 0.9788, 0.8723], ["O", 0.4407, 0.7589, 0.7085], ["Al", 0.8115, 0.9262, 0.8717], ["O", 0.513, 0.3013, 0.9113], ["O", 0.3215, 0.846, 0.8512], ["Sn", 0.9663, 0.9762, 0.7454], ["O", 0.724, 0.2923, 0.6965], ["Sn", 0.2616, 0.311, 0.7945], ["Sn", 0.9367, 0.8113, 0.6745], ["Al", 0.7221, 0.3834, 0.7924], ["O", 0.844, 0.1673, 0.9645], ["O", 0.2735, 0.5987, 0.8301], ["O", 0.1844, 0.344, 0.6418], ["Sn", 0.7815, 0.255, 0.7381], ["O", 0.891, 0.9797, 0.9083], ["O", 0.5036, 0.4915, 0.9632], ["Al", 0.1215, 0.132, 0.8619], ["O", 0.3951, 0.0004, 0.6965], ["N", 0.6935, 0.8615, 0.6462], ["O", 0.0026, 0.0071, 0.9617], ["Sn", 0.4469, 0.1261, 0.9394], ["N", 0.3184, 0.6902, 0.6453], ["O", 0.9947, 0.2666, 0.6891], ["O", 0.1347, 0.5763, 0.903], ["O", 0.7463, 0.5213, 0.8155], ["Al", 0.1733, 0.6882, 0.834], ["O", 0.836, 0.6176, 0.6966], ["Al", 0.1665, 0.7141, 0.6641], ["O", 0.5289, 0.8643, 0.7999], ["Sn", 0.3485, 0.4295, 0.8755], ["O", 0.9887, 0.9895, 0.6448], ["O", 0.5533, 0.4539, 0.8613], ["O", 0.0121, 0.7767, 0.9142], ["O", 0.322, 0.1645, 0.9646], ["O", 0.1499, 0.8321, 0.6394], ["Al", 0.9604, 0.1818, 0.7867], ["O", 0.5068, 0.0171, 0.6424], ["Al", 0.9923, 0.7834, 0.8754], ["O", 0.6263, 0.7184, 0.8227], ["Al", 0.535, 0.0212, 0.7866], ["N", 0.0135, 0.5107, 0.646], ["O", 0.9436, 0.0764, 0.853], ["Al", 0.2629, 0.6587, 0.724], ["N", 0.655, 0.3179, 0.9618], ["Sn", 0.6521, 0.4871, 0.937], ["O", 0.3113, 0.8236, 0.7441], ["O", 0.4571, 0.3076, 0.6939], ["Al", 0.3576, 0.3574, 0.6658], ["Al", 0.6988, 0.8666, 0.7966], ["O", 0.7894, 0.8496, 0.7671], ["O", 0.1284, 0.6847, 0.7948], ["Sn", 0.5098, 0.8202, 0.6662], ["Sn", 0.4543, 0.3015, 0.7414], ["O", 0.7114, 0.2708, 0.8727], ["O", 0.3506, 0.1916, 0.6442], ["N", 0.9322, 0.181, 0.7459], ["O", 0.3467, 0.9752, 0.9091], ["Sn", 0.4683, 0.762, 0.8427], ["O", 0.2498, 0.2844, 0.8393], ["O", 0.1351, 0.9641, 0.8642], ["O", 0.4888, 0.4945, 0.6431], ["O", 0.4217, 0.1498, 0.8553], ["O", 0.1223, 0.8388, 0.6917], ["Sn", 0.1423, 0.306, 0.7257], ["Sn", 0.5132, 0.1724, 0.6713], ["O", 0.273, 0.4248, 0.6912], ["O", 0.4534, 0.6393, 0.8777], ["O", 0.1502, 0.323, 0.962], ["O", 0.8421, 0.6607, 0.6412], ["Sn", 0.9466, 0.4484, 0.8808], ["Al", 0.6907, 0.6096, 0.8395], ["O", 0.8355, 0.1824, 0.6409], ["O", 0.8309, 0.6535, 0.9652], ["O", 0.3015, 0.6765, 0.961]]}, "structure_after_r2scan": {"lattice_angstrom": [[9.228, 5.328, 0.0], [-9.228, 5.328, 0.0], [0.0, 0.0, 45.208]], "sites_fractional": [["Si", 0.0017, 0.4999, 0.6068], ["Si", 0.1618, 0.8319, 0.6046], ["Si", 0.9992, 0.9991, 0.6073], ["Si", 0.1697, 0.336, 0.6055], ["Si", 0.332, 0.6721, 0.6071], ["Si", 0.335, 0.1695, 0.6071], ["Si", 0.4987, 0.5019, 0.6074], ["Si", 0.6735, 0.8387, 0.6077], ["Si", 0.5013, 0.0032, 0.6059], ["Si", 0.6651, 0.3337, 0.6048], ["Si", 0.8329, 0.6664, 0.6052], ["Si", 0.8346, 0.1687, 0.6057], ["C", 0.1651, 0.6667, 0.5917], ["C", 0.3327, 0.0015, 0.5931], ["C", 0.1672, 0.1663, 0.5935], ["C", 0.3345, 0.5047, 0.5925], ["C", 0.5031, 0.8362, 0.5933], ["C", 0.4997, 0.3351, 0.5924], ["C", 0.6663, 0.6678, 0.5932], ["C", 0.8366, 0.0028, 0.5924], ["C", 0.667, 0.1686, 0.5919], ["C", 0.8337, 0.4991, 0.5926], ["C", 0.9975, 0.8347, 0.5916], ["C", 0.0019, 0.3348, 0.5923], ["Si", 0.1663, 0.6659, 0.5504], ["Si", 0.3333, 0.0006, 0.5507], ["Si", 0.1666, 0.1661, 0.5509], ["Si", 0.3337, 0.5014, 0.5508], ["Si", 0.5007, 0.8335, 0.551], ["Si", 0.4996, 0.3336, 0.5506], ["Si", 0.666, 0.6669, 0.551], ["Si", 0.834, 0.0002, 0.5507], ["Si", 0.6666, 0.1668, 0.5503], ["Si", 0.8336, 0.4996, 0.5505], ["Si", 0.9991, 0.8339, 0.5502], ["Si", 0.0007, 0.334, 0.5506], ["C", 0.1667, 0.5, 0.5367], ["C", 0.3333, 0.8333, 0.5367], ["C", 0.1667, 1.0, 0.5367], ["C", 0.3333, 0.3333, 0.5367], ["C", 0.5, 0.6667, 0.5367], ["C", 0.5, 0.1667, 0.5367], ["C", 0.6667, 0.5, 0.5367], ["C", 0.8333, 0.8333, 0.5367], ["C", 0.6667, 1.0, 0.5367], ["C", 0.8333, 0.3333, 0.5367], ["C", 0.0, 0.6667, 0.5367], ["C", 0.0, 0.1667, 0.5367], ["Si", 0.1667, 0.5, 0.4948], ["Si", 0.3333, 0.8333, 0.4948], ["Si", 0.1667, 1.0, 0.4948], ["Si", 0.3333, 0.3333, 0.4948], ["Si", 0.5, 0.6667, 0.4948], ["Si", 0.5, 0.1667, 0.4948], ["Si", 0.6667, 0.5, 0.4948], ["Si", 0.8333, 0.8333, 0.4948], ["Si", 0.6667, 1.0, 0.4948], ["Si", 0.8333, 0.3333, 0.4948], ["Si", 0.0, 0.6667, 0.4948], ["Si", 0.0, 0.1667, 0.4948], ["C", 0.1667, 0.6667, 0.4808], ["C", 0.3333, 0.0, 0.4808], ["C", 0.1667, 0.1667, 0.4808], ["C", 0.3333, 0.5, 0.4808], ["C", 0.5, 0.8333, 0.4808], ["C", 0.5, 0.3333, 0.4808], ["C", 0.6667, 0.6667, 0.4808], ["C", 0.8333, 0.0, 0.4808], ["C", 0.6667, 0.1667, 0.4808], ["C", 0.8333, 0.5, 0.4808], ["C", 0.0, 0.8333, 0.4808], ["C", 0.0, 0.3333, 0.4808], ["Si", 0.1667, 0.6667, 0.4391], ["Si", 0.3333, 0.0, 0.4391], ["Si", 0.1667, 0.1667, 0.4391], ["Si", 0.3333, 0.5, 0.4391], ["Si", 0.5, 0.8333, 0.4391], ["Si", 0.5, 0.3333, 0.4391], ["Si", 0.6667, 0.6667, 0.4391], ["Si", 0.8333, 0.0, 0.4391], ["Si", 0.6667, 0.1667, 0.4391], ["Si", 0.8333, 0.5, 0.4391], ["Si", 0.0, 0.8333, 0.4391], ["Si", 0.0, 0.3333, 0.4391], ["C", 1.0, 0.5, 0.4253], ["C", 0.1667, 0.8333, 0.4253], ["C", 0.0, 0.0, 0.4253], ["C", 0.1667, 0.3333, 0.4253], ["C", 0.3333, 0.6667, 0.4253], ["C", 0.3333, 0.1667, 0.4253], ["C", 0.5, 0.5, 0.4253], ["C", 0.6667, 0.8333, 0.4253], ["C", 0.5, 1.0, 0.4253], ["C", 0.6667, 0.3333, 0.4253], ["C", 0.8333, 0.6667, 0.4253], ["C", 0.8333, 0.1667, 0.4253], ["Si", 1.0, 0.5, 0.3834], ["Si", 0.1667, 0.8333, 0.3834], ["Si", 0.0, 0.0, 0.3834], ["Si", 0.1667, 0.3333, 0.3834], ["Si", 0.3333, 0.6667, 0.3834], ["Si", 0.3333, 0.1667, 0.3834], ["Si", 0.5, 0.5, 0.3834], ["Si", 0.6667, 0.8333, 0.3834], ["Si", 0.5, 1.0, 0.3834], ["Si", 0.6667, 0.3333, 0.3834], ["Si", 0.8333, 0.6667, 0.3834], ["Si", 0.8333, 0.1667, 0.3834], ["C", 0.1667, 0.6667, 0.3695], ["C", 0.3333, 0.0, 0.3695], ["C", 0.1667, 0.1667, 0.3695], ["C", 0.3333, 0.5, 0.3695], ["C", 0.5, 0.8333, 0.3695], ["C", 0.5, 0.3333, 0.3695], ["C", 0.6667, 0.6667, 0.3695], ["C", 0.8333, 0.0, 0.3695], ["C", 0.6667, 0.1667, 0.3695], ["C", 0.8333, 0.5, 0.3695], ["C", 0.0, 0.8333, 0.3695], ["C", 0.0, 0.3333, 0.3695], ["H", 0.1667, 0.6667, 0.3458], ["H", 0.3333, 0.0, 0.3458], ["H", 0.1667, 0.1667, 0.3458], ["H", 0.3333, 0.5, 0.3458], ["H", 0.5, 0.8333, 0.3458], ["H", 0.5, 0.3333, 0.3458], ["H", 0.6667, 0.6667, 0.3458], ["H", 0.8333, 0.0, 0.3458], ["H", 0.6667, 0.1667, 0.3458], ["H", 0.8333, 0.5, 0.3458], ["H", 0.0, 0.8333, 0.3458], ["H", 0.0, 0.3333, 0.3458], ["Si", 0.001, 0.5007, 0.0018], ["Si", 0.1669, 0.8337, 0.0007], ["Si", 0.0009, 0.0009, 0.9996], ["Si", 0.1643, 0.3308, 0.9983], ["Si", 0.3285, 0.6667, 0.9967], ["Si", 0.3304, 0.1644, 0.0006], ["Si", 0.4991, 0.4972, 0.9989], ["Si", 0.6717, 0.8301, 0.9981], ["Si", 0.5003, 0.9969, 0.9996], ["Si", 0.662, 0.3268, 0.0011], ["Si", 0.8309, 0.6615, 0.0018], ["Si", 0.834, 0.1624, 0.0013], ["C", 0.166, 0.6668, 0.0143], ["C", 0.334, 0.9992, 0.0142], ["C", 0.1652, 0.166, 0.0136], ["C", 0.3315, 0.4997, 0.0114], ["C", 0.5009, 0.8295, 0.0116], ["C", 0.4979, 0.3307, 0.0141], ["C", 0.665, 0.663, 0.0142], ["C", 0.8344, 0.9978, 0.014], ["C", 0.6667, 0.1631, 0.0142], ["C", 0.831, 0.4951, 0.0144], ["C", 0.9985, 0.8327, 0.0135], ["C", 0.0001, 0.3327, 0.0139], ["Si", 0.167, 0.6668, 0.0557], ["Si", 0.3337, 0.9998, 0.0557], ["Si", 0.1661, 0.1666, 0.0555], ["Si", 0.3329, 0.5003, 0.0544], ["Si", 0.5001, 0.832, 0.0545], ["Si", 0.4996, 0.333, 0.0557], ["Si", 0.6658, 0.666, 0.0555], ["Si", 0.8334, 0.9993, 0.0556], ["Si", 0.6665, 0.1659, 0.0558], ["Si", 0.8325, 0.4988, 0.0561], ["Si", 0.9996, 0.8338, 0.0556], ["Si", 0.0004, 0.3334, 0.0557], ["C", 0.1667, 0.5, 0.0695], ["C", 0.3333, 0.8333, 0.0695], ["C", 0.1667, 1.0, 0.0695], ["C", 0.3333, 0.3333, 0.0695], ["C", 0.5, 0.6667, 0.0695], ["C", 0.5, 0.1667, 0.0695], ["C", 0.6667, 0.5, 0.0695], ["C", 0.8333, 0.8333, 0.0695], ["C", 0.6667, 1.0, 0.0695], ["C", 0.8333, 0.3333, 0.0695], ["C", 0.0, 0.6667, 0.0695], ["C", 0.0, 0.1667, 0.0695], ["Si", 0.1667, 0.5, 0.1114], ["Si", 0.3333, 0.8333, 0.1114], ["Si", 0.1667, 1.0, 0.1114], ["Si", 0.3333, 0.3333, 0.1114], ["Si", 0.5, 0.6667, 0.1114], ["Si", 0.5, 0.1667, 0.1114], ["Si", 0.6667, 0.5, 0.1114], ["Si", 0.8333, 0.8333, 0.1114], ["Si", 0.6667, 1.0, 0.1114], ["Si", 0.8333, 0.3333, 0.1114], ["Si", 0.0, 0.6667, 0.1114], ["Si", 0.0, 0.1667, 0.1114], ["C", 0.1667, 0.6667, 0.1253], ["C", 0.3333, 0.0, 0.1253], ["C", 0.1667, 0.1667, 0.1253], ["C", 0.3333, 0.5, 0.1253], ["C", 0.5, 0.8333, 0.1253], ["C", 0.5, 0.3333, 0.1253], ["C", 0.6667, 0.6667, 0.1253], ["C", 0.8333, 0.0, 0.1253], ["C", 0.6667, 0.1667, 0.1253], ["C", 0.8333, 0.5, 0.1253], ["C", 0.0, 0.8333, 0.1253], ["C", 0.0, 0.3333, 0.1253], ["Si", 0.1667, 0.6667, 0.1671], ["Si", 0.3333, 0.0, 0.1671], ["Si", 0.1667, 0.1667, 0.1671], ["Si", 0.3333, 0.5, 0.1671], ["Si", 0.5, 0.8333, 0.1671], ["Si", 0.5, 0.3333, 0.1671], ["Si", 0.6667, 0.6667, 0.1671], ["Si", 0.8333, 0.0, 0.1671], ["Si", 0.6667, 0.1667, 0.1671], ["Si", 0.8333, 0.5, 0.1671], ["Si", 0.0, 0.8333, 0.1671], ["Si", 0.0, 0.3333, 0.1671], ["C", 1.0, 0.5, 0.1809], ["C", 0.1667, 0.8333, 0.1809], ["C", 0.0, 0.0, 0.1809], ["C", 0.1667, 0.3333, 0.1809], ["C", 0.3333, 0.6667, 0.1809], ["C", 0.3333, 0.1667, 0.1809], ["C", 0.5, 0.5, 0.1809], ["C", 0.6667, 0.8333, 0.1809], ["C", 0.5, 1.0, 0.1809], ["C", 0.6667, 0.3333, 0.1809], ["C", 0.8333, 0.6667, 0.1809], ["C", 0.8333, 0.1667, 0.1809], ["Si", 1.0, 0.5, 0.2228], ["Si", 0.1667, 0.8333, 0.2228], ["Si", 0.0, 0.0, 0.2228], ["Si", 0.1667, 0.3333, 0.2228], ["Si", 0.3333, 0.6667, 0.2228], ["Si", 0.3333, 0.1667, 0.2228], ["Si", 0.5, 0.5, 0.2228], ["Si", 0.6667, 0.8333, 0.2228], ["Si", 0.5, 1.0, 0.2228], ["Si", 0.6667, 0.3333, 0.2228], ["Si", 0.8333, 0.6667, 0.2228], ["Si", 0.8333, 0.1667, 0.2228], ["C", 0.1667, 0.6667, 0.2367], ["C", 0.3333, 0.0, 0.2367], ["C", 0.1667, 0.1667, 0.2367], ["C", 0.3333, 0.5, 0.2367], ["C", 0.5, 0.8333, 0.2367], ["C", 0.5, 0.3333, 0.2367], ["C", 0.6667, 0.6667, 0.2367], ["C", 0.8333, 0.0, 0.2367], ["C", 0.6667, 0.1667, 0.2367], ["C", 0.8333, 0.5, 0.2367], ["C", 0.0, 0.8333, 0.2367], ["C", 0.0, 0.3333, 0.2367], ["H", 0.1667, 0.6667, 0.2604], ["H", 0.3333, 0.0, 0.2604], ["H", 0.1667, 0.1667, 0.2604], ["H", 0.3333, 0.5, 0.2604], ["H", 0.5, 0.8333, 0.2604], ["H", 0.5, 0.3333, 0.2604], ["H", 0.6667, 0.6667, 0.2604], ["H", 0.8333, 0.0, 0.2604], ["H", 0.6667, 0.1667, 0.2604], ["H", 0.8333, 0.5, 0.2604], ["H", 0.0, 0.8333, 0.2604], ["H", 0.0, 0.3333, 0.2604], ["O", 0.6475, 0.9951, 0.6934], ["O", 0.9497, 0.3409, 0.8445], ["Al", 0.566, 0.2905, 0.8746], ["O", 0.0218, 0.6394, 0.857], ["Sn", 0.8524, 0.8137, 0.9383], ["O", 0.0931, 0.8683, 0.7512], ["O", 0.83, 0.7568, 0.8613], ["Al", 0.4918, 0.9312, 0.7211], ["O", 0.6615, 0.3316, 0.6426], ["O", 0.3616, 0.085, 0.7455], ["Sn", 0.0462, 0.178, 0.9307], ["N", 0.3247, 0.3729, 0.7527], ["O", 0.6054, 0.0421, 0.7504], ["O", 0.1585, 0.5, 0.7464], ["Sn", 0.8389, 0.3254, 0.9438], ["O", 0.6593, 0.9346, 0.8603], ["O", 0.3521, 0.9712, 0.7974], ["O", 0.6535, 0.3375, 0.7539], ["N", 0.1949, 0.2348, 0.8963], ["Al", 0.2132, 0.8391, 0.7735], ["Al", 0.4418, 0.143, 0.8167], ["O", 0.5027, 0.0023, 0.9636], ["O", 0.8839, 0.3833, 0.775], ["Sn", 0.1501, 0.6899, 0.9374], ["Sn", 0.7621, 0.1504, 0.8416], ["O", 0.1474, 0.5808, 0.6931], ["Al", 0.0759, 0.4878, 0.7805], ["O", 0.7028, 0.6518, 0.9135], ["O", 0.1399, 0.0926, 0.718], ["Sn", 0.8316, 0.4679, 0.6692], ["O", 0.7988, 0.0497, 0.8049], ["O", 0.1663, 0.8393, 0.9647], ["O", 0.0952, 0.3453, 0.7965], ["O", 0.9348, 0.2725, 0.9116], ["Al", 0.1215, 0.422, 0.6693], ["O", 0.999, 0.5044, 0.9643], ["O", 0.437, 0.2779, 0.7966], ["Al", 0.2274, 0.9728, 0.7196], ["O", 0.8255, 0.4589, 0.913], ["N", 0.6293, 0.1777, 0.8095], ["Sn", 0.8414, 0.045, 0.6718], ["O", 0.0782, 0.0962, 0.7845], ["O", 0.7015, 0.831, 0.963], ["O", 0.8728, 0.9072, 0.7005], ["Al", 0.3092, 0.9682, 0.8728], ["O", 0.4397, 0.7489, 0.708], ["Al", 0.8132, 0.9149, 0.872], ["O", 0.5118, 0.2936, 0.9113], ["O", 0.3235, 0.8342, 0.8519], ["Sn", 0.9647, 0.9613, 0.745], ["O", 0.7236, 0.2854, 0.6966], ["Sn", 0.2595, 0.2958, 0.7947], ["Sn", 0.9483, 0.8073, 0.6732], ["Al", 0.722, 0.3706, 0.7923], ["O", 0.8436, 0.1637, 0.9647], ["O", 0.2755, 0.5852, 0.8317], ["O", 0.183, 0.3389, 0.6417], ["Sn", 0.7801, 0.2412, 0.7376], ["O", 0.8935, 0.9718, 0.9082], ["O", 0.5043, 0.4896, 0.9632], ["Al", 0.1206, 0.1203, 0.8626], ["O", 0.4009, 0.9985, 0.6974], ["N", 0.6922, 0.855, 0.6459], ["O", 0.0034, 0.003, 0.9617], ["Sn", 0.4458, 0.1203, 0.9401], ["N", 0.3197, 0.6885, 0.6451], ["O", 0.9925, 0.254, 0.6894], ["O", 0.1376, 0.5699, 0.9034], ["O", 0.7468, 0.5085, 0.8155], ["Al", 0.1753, 0.6755, 0.8347], ["O", 0.8484, 0.6147, 0.6966], ["Al", 0.1652, 0.7007, 0.6635], ["O", 0.5283, 0.8509, 0.8005], ["Sn", 0.3481, 0.4183, 0.8756], ["O", 0.9893, 0.9869, 0.6447], ["O", 0.5539, 0.4423, 0.8612], ["O", 0.0125, 0.7673, 0.9145], ["O", 0.3208, 0.1612, 0.9645], ["O", 0.1388, 0.8187, 0.6401], ["Al", 0.9589, 0.1674, 0.7867], ["O", 0.5057, 0.0121, 0.6427], ["Al", 0.993, 0.7718, 0.876], ["O", 0.6263, 0.7052, 0.823], ["Al", 0.5344, 0.0073, 0.7868], ["N", 0.0136, 0.5034, 0.646], ["O", 0.9433, 0.0655, 0.8529], ["Al", 0.2625, 0.6477, 0.7237], ["N", 0.6556, 0.3145, 0.9617], ["Sn", 0.6512, 0.4815, 0.9375], ["O", 0.3116, 0.8128, 0.7441], ["O", 0.4564, 0.3007, 0.6941], ["Al", 0.3564, 0.3514, 0.6653], ["Al", 0.6981, 0.8534, 0.797], ["O", 0.7889, 0.8378, 0.7672], ["O", 0.1315, 0.6697, 0.7952], ["Sn", 0.5098, 0.8149, 0.6656], ["Sn", 0.4541, 0.2916, 0.7412], ["O", 0.7077, 0.2533, 0.873], ["O", 0.3493, 0.187, 0.6444], ["N", 0.9306, 0.1676, 0.746], ["O", 0.3492, 0.9696, 0.9096], ["Sn", 0.47, 0.7503, 0.8437], ["O", 0.248, 0.2723, 0.8396], ["O", 0.1356, 0.9533, 0.8647], ["O", 0.4869, 0.4911, 0.6432], ["O", 0.4219, 0.1381, 0.8555], ["O", 0.1292, 0.8324, 0.6924], ["Sn", 0.1403, 0.2925, 0.7255], ["Sn", 0.512, 0.1673, 0.6709], ["O", 0.2702, 0.4132, 0.6914], ["O", 0.4555, 0.6279, 0.8786], ["O", 0.1509, 0.3209, 0.9622], ["O", 0.8369, 0.6546, 0.6414], ["Sn", 0.9508, 0.4381, 0.8818], ["Al", 0.6926, 0.5976, 0.8398], ["O", 0.8354, 0.1766, 0.6414], ["O", 0.8309, 0.6489, 0.9652], ["O", 0.303, 0.6705, 0.9612]]}, "definitions": "The barrier for holes is the channel's valence edge less the insulator's, and that for electrons is the insulator's conduction edge less the channel's. By our own rule, the glass's valence edge passes over one filled level for every 20 anions, which in oxides usually puts it 0.2 to 0.7 eV under the highest, and with nitrogen can put it further. Its conduction edge passes over up to as many empty levels that are spread over fewer than ten atoms.", "notes_on_the_results": {"known_limit": "Against 12 measured cases on GaN and SiC, ten of this method's conduction edges were within about 0.8 eV, as often high as low. MgO's was about 3 eV too low, and that of an oxide of Al and Ti 1.5 eV too high. So a change in the barrier for electrons between insulators was no better than predicting none. "}, "run_times": ["r²SCAN and HSE06 on the channel's crystal (8 atoms): 8 s on 16 vCPUs (Intel Xeon).", "melt, quench and vibrations of the glass with PET-MAD, 6 runs (117 atoms): 1,388 to 1,760 s each on 4 vCPUs (AMD EPYC, Intel Xeon).", "r²SCAN relaxation of the glass in the DFT code, 6 runs (117 atoms): 97 to 1,505 s each on 16 vCPUs (AMD EPYC, Intel Xeon).", "levels of the glass in the DFT code, once with HSE06 and twice with dielectric-dependent PBE0, 6 runs (117 atoms): 240 to 433 s each on 16 vCPUs (AMD EPYC).", "melt and quench of the insulator on the channel with PET-MAD, 10 runs (286 atoms): 706 to 1,508 s each on 16 vCPUs (AMD EPYC, Intel Xeon).", "r²SCAN relaxation of the stack in the DFT code, 10 runs (382 atoms): 201 to 907 s each on 16 vCPUs (AMD EPYC, Intel Xeon)."]}